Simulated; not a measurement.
{"formula": "Ba2Cu2CoAmO7", "space_group": "Pmm2", "property": "orbital make-up of the electronic states", "method": {"name": "r²SCAN+U (U = 3 eV on Cu and 2.3 eV on Co), with Löwdin's projections of the states", "program": "our DFT code", "known_error": "In our tests on eleven compounds of Cr to Ni, VASP's U, which acts on other orbitals than our DFT code's, gave the d states 1 to 9 points more of the valence edge, in one made the lowest empty state another band's, and moved the d states' centre up by up to 0.4 eV and the anion's p down by up to 0.6 in the five where those were compared, while another choice of orbitals often changes a share by 10 to 60% of itself."}, "notes": ["Our DFT code projects the states on free atoms' orbitals, made orthogonal by Löwdin's method, and our own script averages over energy, so counts and shares are approximate.", "A shell's centre is the mean energy of the middle 80% of its filled states, over all its element's atoms, and its marks are the means around their 10% and 90% points. Its count includes its share of the bonds, so a formally empty shell has one too.", "What a shell has below the lowest energy that is counted, as in the 2s bands of N, O and F, is left out, so its count can be short.", "Energies are from the Fermi level, and states are counted down to −12 eV, or −17 for Ba 5p. A shell may have gaps between its marks, so its centre is a mean and needn't be a level. Weight in a distant band can pull a mark far out, and the centre too.", "The U lowers the filled states of the shell that it acts on and raises the empty ones, so these figures depend on its size.", "In reality the 5f states of Am are much changed by spin–orbit coupling and by correlation, which are left out, so their figures are only a rough guide.", "Densities of states are of both spins, and are converged to about 5%, except beside narrow peaks and in dips. Those at the Fermi level are averaged over about 0.1 eV, so beside a steep edge they take in its tail.", "The rest of the states lies in shells that aren't named, such as most elements' outer s, or in no orbital, as between the atoms. Most metals' empty p shells aren't projected on, so their neighbours' counts and shares take in part of that weight.", "The empty d shell of Ba is projected on for the shares, and not for the counts.", "The d shells of Ba and Am are wide enough to take in part of the neighbours' states, so their weight in the filled states and at the Fermi level can be too high.", "These states are calculated without spin–orbit coupling, which would split Ba 5p.", "The remaining notes are on the crystal's structure and ground state.", "Nearly all the compounds of Am from which the hull is built are copies of like elements' compounds, so a missing competing phase is likelier than usual.", "A partly filled 5f shell has several states in r²SCAN, and a calculation can end in one that is up to 0.1 eV per atom above the lowest, with another gap and another ranking of the magnetic orders. An order of the 5f electrons can distort a crystal far more here than it really does: in our tests it strained a cubic one by 3.5%. In our tests against measurement, r²SCAN bound trivalent americium too weakly, by about 0.8 eV for each Am atom, and tetravalent by 0.4. So it can make americium divalent where it really isn't.", "The ground state's moments on americium are the spins alone, without the orbital moments that spin–orbit coupling brings. In trivalent americium, the usual kind, the orbital moment cancels the spin, so americium may really have no moment.", "r²SCAN puts the filled 5f levels of americium too high and the empty ones too low, which can close a gap.", "r²SCAN+U can choose the wrong magnetic order, or give one to a crystal that really has none."], "caution": "The crystal's structure or ground state is in some doubt; see the notes after the results.", "structure": {"cell": {"a": 3.92, "b": 11.684, "c": 3.868}, "sites": [["Ba", "2g", 0, 0.1814, 0], ["Cu", "2h", 0.5, 0.3523, 0.4993], ["Co", "1c", 0.5, 0, 0.5007], ["Am", "1b", 0, 0.5, 0.0062], ["O", "1a", 0, 0, 0.5019], ["O", "2g", 0, 0.3782, 0.5052], ["O", "2h", 0.5, 0.1567, 0.4999], ["O", "2h", 0.5, 0.375, 0.0019]], "relaxed_in": "r²SCAN+U (U = 3 eV on Cu and 2.3 eV on Co)", "starting_structure": "a guess, made by putting other elements into another crystal's structure, with its cell estimated from like compounds, by learned potentials and a fit to DFT's volumes"}, "values": {"filled_shells": {"Ba 5p": {"electrons_per_atom": 5.9, "centre_eV": -11.73, "lower_mark_eV": -12.1, "upper_mark_eV": -10.6}, "Cu 3d": {"electrons_per_atom": 9.2, "centre_eV": -4.54, "lower_mark_eV": -6.3, "upper_mark_eV": -2.4}, "Co 3d": {"electrons_per_atom": 7.1, "centre_eV": -3.99, "lower_mark_eV": -6.1, "upper_mark_eV": -1.3}, "Am 6d": {"electrons_per_atom": 1.3, "centre_eV": -4.51, "lower_mark_eV": -6.8, "upper_mark_eV": -2.5}, "Am 5f": {"electrons_per_atom": 6.1, "centre_eV": -1.12, "lower_mark_eV": -2.9, "upper_mark_eV": -0.3}, "O 2p": {"electrons_per_atom": 5.1, "centre_eV": -3.29, "lower_mark_eV": -6.0, "upper_mark_eV": -1.4}}, "states_at_the_fermi_level_per_eV_per_atom": 0.12, "mean_states_per_eV_per_atom_in_ranges_from_the_fermi_level": {"−1.5 to 0 eV": 0.55, "−0.3 to 0 eV": null, "0 to 0.3 eV": 0.19, "0 to 1.5 eV": 0.18}, "shares_at_the_fermi_level_percent": {"Am 5f": 62, "O 2p": 20, "Cu 3d": 11, "Co 3d": 2, "Ba 5d": 1, "the rest": 4}, "states_at_the_fermi_level_per_eV_per_atom_of_its_element": {"Ba 5d": 0.005, "Cu 3d": 0.087, "Co 3d": 0.033, "Am 6d": 0.008, "Am 5f": 0.97, "O 2p": 0.046}}, "ground_state": {"method": "r²SCAN+U", "program": "our DFT code", "energy_above_hull_meV_per_atom": 58, "magnetic_order": "antiferromagnetic", "kind_of_order_is_decided_in_this_method": false}, "notes_on_the_results": {"notes": ["No value is given for the mean density of states from −0.3 to 0 eV, since the k-mesh may be too coarse for it.", "Within 1.5 eV of the Fermi level the density of states, per eV and atom and averaged over about 0.1 eV, is highest (1.03) at −1.20 eV. Within 1.5 eV of the Fermi level it is lowest (0.093) at +0.55 eV.", "The remaining notes are on the crystal's structure and ground state.", "The crystal's structure is within 0.1 Å of space group Pmmm.", "The crystal's relaxation began in space group Pmmm with 13 atoms in the primitive cell, and didn't keep that symmetry.", "The magnetic order is undecided, since the lowest states are too close to rank with confidence.", "The electrons with a U may settle in several states, and this is the lowest that a search found in this cell.", "The crystal comes out as a metal with its U, which suits insulators: a U favours moments, and an order of charges or orbitals that would open a gap can be missed.", "Spin–orbit coupling takes the ground state's density of states at the Fermi level from 0.12 to 0.19 per eV per atom."]}, "run_times": {"this_property": ["Our DFT code, r²SCAN+U single point with density of states, 2 runs (26 atoms, 135 k-points, 918-point k-mesh for the density of states, spin-polarised): 7.8 to 9.6 min each on 16 vCPUs (Intel Xeon).", "Of these, the runs added for the analysis of the shells (methods run: r²SCAN+U) used 2.1 vCPU-hours.", "Of these, the runs added for the analysis of the Fermi level (methods run: r²SCAN+U) used 2.6 vCPU-hours.", "A calculation may also rest on runs that weren't added for it."]}}